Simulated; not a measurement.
{"film": "amorphous In–Ga oxide (In:Ga = 3:1)", "defect": "one added H", "method": "Plane-wave PAW DFT in VASP 6.6.1, with the potentials In_d, Ga_d_GW, Zn, O and H, at 450 eV, in a periodic amorphous cell of about 72 metal atoms, made self-consistent at the one k-point (¼, ¼, ¼). Each run begins with a rough one in PBEsol, which in a charged cell gives a BRMIX warning, as it starts from neutral atoms. Every run is a single point at a structure that r²SCAN relaxed in our DFT code, in a cell that a learned potential had quenched. A defect's structure is a minimum from a search about one site. It needn't be the lowest there, nor its charge the stable one. The cell has one defect for about 100 O, and a uniform background cancels any charge. Its O are matched to the perfect film's by the least movement, which also names any vacant site, and a distance from the defect is from the nearest of that site and its H. The O K edge is the absorption of X-rays by one O's 1s electron, in the dipole approximation, as the mean of three polarisations. The cell is made self-consistent, without spin, with a whole 1s electron or half of one taken from that O and from the cell, in the meta-GGA r²SCAN or LAK. With that density held, the empty levels are found at four special k-points. A line's energy is its level, plus the cost in total energy of the whole hole in the same functional, plus one constant for each method, which puts crystalline ZnO's highest peak at 537.6 eV, the median of seven published spectra, which span 1.1 eV. Lines are Gaussians, 1 eV wide at half height, and there are no vibrations or excitations of a second electron. Everything is for 528 to 548 eV. The edge is where the cross-section first reaches 0.25 Mb, the mean energy is weighted by it, and a peak is a maximum that stands out by 3% of the highest. An initial-state shift is the depth of r²SCAN's 1s level with no hole, less the mean in the perfect cell. For that, the levels of the half of the atoms that lie furthest from the defect are aligned with the perfect cell's. The O is the hydroxyl's, or at a vacancy the one within 4 Å whose level the vacancy changes most, up or down. It's compared with the O at the same site of the perfect film. A film's spectrum would be the mean over all its O. The initial-state shifts aren't corrected for the charged defect's periodic images or background. In, Ga and Zn count as bonded to O within 2.65, 2.35 and 2.5 Å, and to H within 2.45, 2.2 and 2.25, and H to O within 1.3.", "film's_making": "The film is modelled by 8 cubic, periodic and stoichiometric cells of 180 atoms, with no surface and no hydrogen of their own. A learned potential cooled each from a melt, at 10 K/ps from 1,900 to 700 K, at no pressure. r²SCAN relaxed the cells to zero pressure, though a cube keeps a shear stress of about 1 GPa, and aged them: it put a vacancy (neutral, and +2) or a proton at each O, or a hydride beside each metal atom, relaxed, undid that and relaxed again, and kept any form that was over 0.04 eV lower with no O–O or metal–metal bond. A wider search can still find lower ones. A sputtered or ALD film isn't made so, and its structure may differ.", "known_errors": "At three sites in r²SCAN with a whole hole, a 3×3×3 mesh in place of the four k-points changed the cross-section by 1% on average, and moved the edge and peaks by at most 0.1 eV, though a faint peak can come or go. No larger cell was tried, and no second code has repeated a spectrum.", "lab_check": "Six measured peaks of crystalline β-Ga₂O₃, In₂O₃ and Mg(OH)₂ were compared with our nearest ones. On the scale that we had fixed beforehand, from the highest peaks of ZnO and MgO, r²SCAN's with a whole hole were 1.0 eV off on average, or 30% of the peaks' spacing, which misses our bar of 15%. That matched different peaks of MgO, so after seeing the spectra we set the scale here on ZnO alone. On it the miss is 0.5 eV (15%) with a whole hole in either functional, which is no fresh test. Half a hole does as well on the oxides, but gives no separate first peak in the hydroxide. The heights weren't checked, and we found no measured spectrum of a film like these or of a defect.", "series": "O K edges: added H atoms in amorphous In–Ga oxide (In:Ga = 3:1)", "cell": {"name": "cell 1, site 102", "atoms_with_no_defect": "In54 Ga18 O108", "side_Å": 13.27, "film's_density_g/cm³": 6.51}, "charge": "+1", "hydrogen_is": "a hydroxyl", "atoms_within_4_Å_of_the_defect_or_described_below,_by_their_numbers_in_this_cell,_xyz_in_Å": "H 180: 0.00 0.00 0.00; O 178: 0.65 -0.53 -0.52; O 119: -1.73 0.04 0.77; In 52: -1.01 -1.81 -1.30; Ga 66: 1.78 0.86 -1.64; O 129: 0.18 1.83 -1.89; In 6: 1.92 -1.61 1.01; O 132: 0.25 2.61 0.94; In 32: -1.26 1.70 2.03; O 165: 0.24 -2.19 2.09; O 103: -1.98 -0.24 -2.33; O 139: 2.78 1.55 -0.15; Ga 61: -2.09 -1.39 1.99; O 167: -1.94 -2.58 0.38; O 127: 2.21 0.77 2.45; Ga 64: -0.77 0.97 -3.21; In 13: -3.33 0.62 -0.62; Ga 62: 2.03 2.55 1.47; O 138: -2.50 2.56 -0.10; O 88: 2.77 -0.57 -2.41; In 51: -0.75 3.57 -0.79; O 121: 3.71 -1.00 0.18; O 179: 0.23 -2.99 -2.51; O 102: -1.76 -0.17 3.50", "O": "atom 178", "is": "a hydroxyl's O", "neighbours_(and_how_many_O_each_metal_has)": "Ga at 2.12 Å (5 O), In at 2.23 Å (5 O), In at 2.25 Å (5 O); H at 0.989 Å", "from_the_defect_Å": 0.99, "in_the_perfect_film": "Ga at 1.92 Å (5 O), In at 2.08 Å (5 O), In at 2.11 Å (5 O)", "moved_from_there_Å": 0.28, "initial-state_shift_in_r²SCAN_eV": 1.65, "of_which_the_change_from_the_perfect_film_eV": 1.69, "absorption_in_the_perfect_film": {"cross-section_in_Mb_at_every_0.5_eV_from_528_eV": {"r²SCAN, whole hole": "0.00 0.00 0.00 0.00 0.01 0.03 0.08 0.21 0.44 0.73 0.90 0.81 0.67 0.68 0.68 0.58 0.60 0.75 0.79 0.77 0.85 0.89 0.77 0.60 0.56 0.60 0.55 0.45 0.37 0.33 0.31 0.31 0.29 0.26 0.25 0.27 0.30 0.32 0.33 0.33 0.35", "r²SCAN, half a hole": "0.00 0.00 0.00 0.01 0.02 0.06 0.13 0.25 0.44 0.71 0.85 0.77 0.71 0.76 0.72 0.62 0.70 0.84 0.87 0.89 1.02 1.08 0.92 0.77 0.79 0.81 0.73 0.60 0.50 0.44 0.41 0.38 0.33 0.30 0.30 0.32 0.35 0.35 0.35 0.37 0.37", "LAK, whole hole": "0.00 0.00 0.00 0.00 0.01 0.03 0.09 0.22 0.45 0.73 0.89 0.78 0.64 0.66 0.68 0.59 0.60 0.73 0.77 0.75 0.83 0.86 0.74 0.57 0.51 0.55 0.52 0.44 0.36 0.32 0.30 0.31 0.30 0.27 0.26 0.27 0.30 0.32 0.33 0.34 0.35"}, "peaks_in_eV_(and_Mb)": {"r²SCAN, whole hole": "533.0 (0.91), 534.7 (0.69), 538.4 (0.89), 540.5 (0.60)", "r²SCAN, half a hole": "533.0 (0.85), 534.6 (0.77), 538.4 (1.09), 540.3 (0.81)", "LAK, whole hole": "533.0 (0.89), 534.8 (0.68), 538.4 (0.87), 540.6 (0.55)"}, "edge_eV": {"r²SCAN, whole hole": 531.6, "r²SCAN, half a hole": 531.5, "LAK, whole hole": 531.57}, "mean_energy_eV": {"r²SCAN, whole hole": 538.3, "r²SCAN, half a hole": 538.53, "LAK, whole hole": 538.3}}, "absorption_with_the_defect": {"cross-section_in_Mb_at_every_0.5_eV_from_528_eV": {"r²SCAN, whole hole": "0.00 0.00 0.00 0.00 0.00 0.00 0.00 0.00 0.01 0.03 0.09 0.21 0.47 0.75 0.91 0.87 0.85 0.93 1.18 1.46 1.24 0.92 0.92 0.98 0.95 0.84 0.68 0.55 0.53 0.50 0.40 0.32 0.30 0.29 0.27 0.27 0.27 0.26 0.24 0.25 0.26", "r²SCAN, half a hole": "0.00 0.00 0.00 0.00 0.00 0.00 0.00 0.00 0.02 0.05 0.12 0.25 0.46 0.72 0.83 0.74 0.65 0.65 0.70 0.87 1.11 1.14 1.17 1.38 1.51 1.26 0.94 0.83 0.86 0.78 0.60 0.48 0.42 0.37 0.35 0.34 0.31 0.30 0.29 0.30 0.31", "LAK, whole hole": "0.00 0.00 0.00 0.00 0.00 0.00 0.00 0.00 0.00 0.03 0.07 0.18 0.41 0.71 0.92 0.94 0.91 0.99 1.16 1.40 1.25 0.89 0.84 0.90 0.90 0.83 0.71 0.56 0.49 0.48 0.42 0.34 0.30 0.28 0.27 0.27 0.28 0.27 0.24 0.24 0.26"}, "peaks_in_eV_(and_Mb)": {"r²SCAN, whole hole": "535.1 (0.91), 537.5 (1.47), 539.5 (0.98)", "r²SCAN, half a hole": "534.9 (0.83), 539.9 (1.52)", "LAK, whole hole": "537.6 (1.41), 539.7 (0.91)"}, "edge_eV": {"r²SCAN, whole hole": 533.59, "r²SCAN, half a hole": 533.49, "LAK, whole hole": 533.69}, "mean_energy_eV": {"r²SCAN, whole hole": 539.11, "r²SCAN, half a hole": 539.72, "LAK, whole hole": 539.12}}, "change_from_the_perfect_film_eV": {"edge": {"r²SCAN, whole hole": 1.99, "r²SCAN, half a hole": 1.99, "LAK, whole hole": 2.12}, "mean energy": {"r²SCAN, whole hole": 0.8, "r²SCAN, half a hole": 1.19, "LAK, whole hole": 0.82}}, "run_times": ["r²SCAN ground state, with core levels and field gradients, in VASP, 2 runs (180 to 181 atoms): 640 to 781 s each on 16 vCPUs (AMD EPYC, Intel Xeon).", "r²SCAN single point with a core hole, and its absorption at that density, in VASP, 2 runs (180 to 181 atoms): 2,270 to 2,428 s each on 16 vCPUs (AMD EPYC).", "r²SCAN single point with half a core hole, and its absorption at that density, in VASP, 2 runs (180 to 181 atoms): 2,802 to 2,944 s each on 16 vCPUs (AMD EPYC).", "LAK single point with a core hole, and its absorption at that density, in VASP, 2 runs (180 to 181 atoms): 2,406 to 2,452 s each on 16 vCPUs (Intel Xeon).", "LAK ground state, with core levels and field gradients, in VASP, 2 runs (180 to 181 atoms): 821 to 967 s each on 16 vCPUs (AMD EPYC, Intel Xeon)."]}